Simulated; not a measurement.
{"formula": "Y5Mo2O12", "space_group": "Pmn2_1", "property": "electronic permittivity and Born charges", "method": {"name": "HSE06 perturbation theory, with the ions held, on the structure from r²SCAN+U (U = 2.7 eV on Mo), in its magnetic order", "program": "dft", "known_error": "In our tests of HSE06 on 15 magnetic insulators, beside four in which it gave no value or didn't finish, the electronic permittivity was typically 6% from the measured one, and no crystal's mean error was much over 10%, except in two compounds of Eu, whose values were 20 and 51% too high, but no tested crystal had a moment on a 4d or 5d metal."}, "notes": ["The indices and the reflectance, at normal incidence, hold well below the gap and above the vibrations, and the polarisability is by Clausius and Mossotti's relation. A single permittivity is a mean over directions, and the single index and the reflectance follow from the mean electronic permittivity. The principal indices are listed lowest first, and the birefringence is their spread.", "Tensors have x along a and y in the plane of a and b, and a Born tensor is that of the atom at its site's listed position, with a row for each direction of the field. An element's sites are numbered in the structure's order.", "The structure's stability wasn't tested in HSE06.", "The remaining notes are on the crystal's structure and ground state.", "The gap in r²SCAN+U may be too narrow, but a U on Mo or W can also open a gap in a crystal that is really a metal.", "r²SCAN+U can choose the wrong magnetic order, or give one to a crystal that really has none.", "With a U, an order of the d orbitals can distort a crystal far more than it really does."], "caution": "Some of these results are doubtful; see the notes after them.", "structure": {"cell": {"a": 11.67, "b": 7.472, "c": 5.772}, "sites": [["Y", "2a", 0, 0.1232, 0], ["Y", "4b", 0.1876, 0.3544, 0.4943], ["Y", "4b", 0.1947, 0.8887, 0.5014], ["Mo", "2a", 0, 0.621, 0.7604], ["Mo", "2a", 0, 0.6279, 0.209], ["O", "2a", 0, 0.4242, 0.9853], ["O", "2a", 0, 0.4377, 0.4829], ["O", "2a", 0, 0.8044, 0.4912], ["O", "2a", 0, 0.8278, 0.9914], ["O", "4b", 0.1531, 0.1207, 0.2496], ["O", "4b", 0.1565, 0.1249, 0.7465], ["O", "4b", 0.1591, 0.6253, 0.2508], ["O", "4b", 0.1685, 0.6265, 0.732]], "relaxed_in": "r²SCAN+U (U = 2.7 eV on Mo)", "starting_structure": "a calculated one from the Open Quantum Materials Database"}, "values": {"electronic_permittivity": 4.45, "refractive_index": 2.11, "principal_refractive_indices": [1.952, 2.096, 2.271], "birefringence": 0.319, "reflectance_below_the_gap": 0.127, "electronic_polarisability_Å3_per_formula_unit": 32.2, "electronic_permittivity_tensor": [[4.39, 0, 0], [0, 3.81, 0], [0, 0, 5.16]], "born_charges_e": [{"site": "Y1", "mean": 4.3, "tensor": [[4.57, 0, 0], [0, 4.84, -0.01], [0, -0.11, 3.48]]}, {"site": "Y2", "mean": 3.93, "tensor": [[4.33, -0.65, 0.04], [-0.37, 3.89, 0.02], [-0.16, 0.06, 3.58]]}, {"site": "Y3", "mean": 3.62, "tensor": [[3.42, 0.74, 0.09], [0.31, 3.64, -0.08], [0.02, -0.02, 3.81]]}, {"site": "Mo1", "mean": 4.04, "tensor": [[5.33, 0, 0], [0, 2.74, -0.44], [0, -0.96, 4.06]]}, {"site": "Mo2", "mean": 5.01, "tensor": [[6.33, 0, 0], [0, 3.14, -0.29], [0, 0.13, 5.55]]}, {"site": "O1", "mean": -1.76, "tensor": [[-1.06, 0, 0], [0, -3.07, 0.21], [0, 0.35, -1.15]]}, {"site": "O2", "mean": -2.66, "tensor": [[-2.4, 0, 0], [0, -1.81, 0.05], [0, -0.03, -3.76]]}, {"site": "O3", "mean": -2.58, "tensor": [[-2.13, 0, 0], [0, -1.65, 0.01], [0, 0.04, -3.96]]}, {"site": "O4", "mean": -1.69, "tensor": [[-0.98, 0, 0], [0, -3.18, 0.24], [0, 0.02, -0.92]]}, {"site": "O5", "mean": -2.48, "tensor": [[-2.42, -0.11, -0.16], [0.03, -2.38, -0.07], [-0.27, -0.07, -2.65]]}, {"site": "O6", "mean": -2.46, "tensor": [[-2.36, -0.11, 0.1], [0.06, -2.38, 0.07], [0.22, 0.11, -2.65]]}, {"site": "O7", "mean": -2.47, "tensor": [[-4.05, 0.05, -0.06], [-0.02, -1.53, 0.05], [-0.78, 0.03, -1.83]]}, {"site": "O8", "mean": -2.47, "tensor": [[-3.75, -0.06, -0.25], [-0.09, -1.75, 0.09], [0.61, 0.16, -1.92]]}]}, "ground_state": {"method": "r²SCAN+U", "program": "dft", "energy_above_hull_meV_per_atom": 0, "magnetic_order": "antiferromagnetic"}, "notes_on_the_results": {"notes": ["Where the gap without exact exchange is narrow or closed, as it is here, HSE06's electronic permittivity can be far off.", "The remaining notes are on the crystal's structure and ground state.", "The crystal's relaxation began in space group Pmmn with 38 atoms in the primitive cell, and didn't keep that symmetry.", "A U works against bonds between atoms of Mo or W, and favours moments in their place: in our tests with r²SCAN, it removed the pairs of MoO₂'s measured structure, and took the real La₂Mo₂O₇ from 9 to 67 meV per atom above the hull. Here such atoms have moments and lie near enough to bond, so those moments, the structure and any gap may be false."]}, "run_times": {"this_property": ["HSE06 single point, 2 runs (38 atoms, 16 k-points, spin-polarised): 21 to 25 min each on 16 vCPUs (AMD EPYC).", "HSE06 DFPT permittivity and Born charges with their ground state (38 atoms, 16 k-points, further k-points of its own for the field's response, spin-polarised): 18 min on 32 vCPUs (AMD EPYC).", "Together these used 22 vCPU-hours."]}}